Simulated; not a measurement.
{"material": "amorphous SiO₂/largely crystalline HfO₂ with an oxide layer of 50% Al and 50% Ho, at 10.9×10¹⁴ cations/cm²", "family": "thinner and thicker dipole layers between amorphous silica and largely crystalline hafnia", "design": {"dopant": "Al", "codopant": "Ho", "share": 50, "cations": 12}, "added_cations_1e14_per_cm2": {"Al": 5.44, "Ho": 5.44}, "method": "Learned potentials made this structure. NEP89 quenched the two films, and PET-MAD relaxed them, and then, with every mass set to 25 u, melted the middle of the stack at 5000 K, held it at 3200 K for 4.5 ps, cooled it to 1400 K in 9 ps and then to 100 K, and relaxed it. r²SCAN in our DFT code at 500 eV (PAW, Γ point, dipole correction) then relaxed it for up to 12 steps, towards 0.12 eV/Å. Atoms tagged 0 stayed where the potentials put them, and those tagged 2 moved as one body. The undoped stacks' and crystalline oxides' values were calculated beforehand in our DFT code, with the same PAW files. A threshold shift is the vacuum step of a blank, which is the same stack with a layer of HfO₂, less this stack's. The learned potential is poor for open 4f shells, so it melted Y in place of Ho, and only the DFT relaxation tells the two apart. There Ho is trivalent, with its 4f electrons held in the core, so their levels are left out of the gap. The blank's layer has as many cations as this one. What HSE06 adds to the blank is taken from a blank with eight. No cell was tested for whether bonds still join the silica to the hafnia.", "check_against_measurements": "At this dose the method failed its check. With La, Al and Y, mean shifts from the blank were 0.37 V off, where predicting no shift gives 0.29, though the three came out in the measured order. From the stack with no layer, which wasn't the check's zero, they were 0.20 V off. The measured values were interpolated or scaled from other doses, and the other elements and quantities are unchecked at this one. Measured with Al alone, in other stacks: +40 mV for each 10¹⁴/cm² (Suarez-Segovia et al., IEEE Electron Device Letters), and +0.12 V for 0.56 nm of its oxide (Zheng et al., IEEE Transactions on Electron Devices, 2022). No measured shift was compared for Ho.", "limits": "There is no silicon channel, gate metal or fixed charge, and the layer was put at the interface by hand. The potentials have no explicit long-range electrostatics. PET-MAD's energies favour large dipoles more than r²SCAN's do, so it probably exaggerates differences between layers. The slab's free faces can set its gap. The melt's height is fixed by an assumed volume for each oxide, which the added thickness mostly repeats.", "note": "This is one small glass. Its step scatters from glass to glass by 0.6 to 1.2 V, depending on the layer, so only the mean of many is a prediction. A state's shares are as our DFT code divides it among the atoms, and another division would give other shares.", "caution": "Some of these results are doubtful; see the notes after them.", "zero_of_the_shifts": "The blank only adds HfO₂ to HfO₂, which should shift nothing, yet its vacuum step lies 0.41 ± 0.05 V from that of the stack with no layer, for an unknown cause. So the zero of these shifts is unsure by about that much, and those from the blank were mostly more negative than the measured ones. This layer's mean shift is negative from the blank and positive from the stack with no layer, so the calculation doesn't show which way it moves a threshold.", "threshold_shift_of_all_cells_V": {"mean": -0.282, "standard_error": 0.087, "cells": 128, "mean_from_the_stack_with_no_layer": 0.128}, "r2SCAN": {"vacuum_step_hafnia_less_silica_eV": -1.881, "slab_gap_eV": 3.959, "highest_filled_state_shares": {"O": 0.95, "Si": 0.03, "Hf": 0.0, "Al": 0.01, "Ho": 0.01}, "lowest_empty_state_shares": {"O": 0.39, "Si": 0.0, "Hf": 0.61, "Al": 0.0, "Ho": 0.0}, "threshold_shift_V": 0.629, "largest_force_left_eV_per_angstrom": 0.076, "dopants": {"Al": {"effective_coordination_number": 4.21, "oxygen_bond_angstrom": 1.784, "share_of_its_oxygens_on_Si": 0.32, "share_of_its_oxygens_on_Hf": 0.6}, "Ho": {"effective_coordination_number": 4.75, "oxygen_bond_angstrom": 2.23, "share_of_its_oxygens_on_Si": 0.48, "share_of_its_oxygens_on_Hf": 0.44}}, "Si_O_Si_bridges": 40, "oxygens_on_one_Si": 16, "O_O_bonds": 0}, "structure_from_the_learned_potentials": {"cell_angstrom": [10.5, 10.5, 30.0], "elements": "O O O O Si O O Si Si Si O O Si O O O O Si Si O O O O O Si Si O Si O O O O O Si Si Si O Si Si Si Si O O O O O O Si O O O O O O O O O O Si Si Si O O Si O O Si O O O Si O O O Hf O O Hf O O O Hf O O Hf O Hf Hf O O O O Hf Hf Hf O O O Hf Hf O O O O O O O Hf Hf Hf Hf O O Hf Hf O O O O Hf O O Hf Hf O Hf O Hf O O O Hf O O O O O O Hf O O O O O O O Al O Ho Al Ho Al Ho O O O Ho O O O Ho O Al Al O O O O O O O O Ho Al", "tags": "010010111110011101101110100110101000000001110010011010100001000001101110212112121222212221121112211222222211111112221111121121121212121222221211111111111111111111111111111111", "positions_angstrom": [[6.782, 2.084, 7.473], [9.221, 8.392, 10.795], [2.41, 1.189, 8.27], [6.141, 0.869, 5.233], [0.492, 4.086, 12.235], [6.708, 7.78, 6.501], [4.508, 10.087, 10.01], [2.272, 8.557, 12.775], [9.439, 4.842, 9.551], [5.627, 9.186, 10.894], [4.272, 2.326, 12.389], [4.824, 8.987, 5.354], [7.979, 6.825, 6.919], [6.317, 4.409, 14.613], [4.661, 5.989, 10.009], [0.001, 4.561, 10.762], [10.348, 5.186, 8.155], [3.025, 0.201, 9.535], [8.175, 7.599, 9.812], [9.706, 1.882, 7.875], [2.596, 7.389, 11.74], [9.669, 7.574, 13.39], [8.439, 6.022, 10.14], [5.014, 4.557, 7.67], [7.333, 10.193, 13.23], [10.426, 5.354, 6.539], [1.465, 5.712, 6.087], [7.902, 2.301, 10.342], [2.143, 9.37, 9.308], [2.702, 5.34, 8.365], [8.446, 3.558, 9.433], [10.083, 3.88, 5.983], [3.115, 9.918, 13.017], [9.359, 0.531, 8.71], [7.016, 2.098, 5.86], [4.957, 0.007, 5.961], [5.346, 5.989, 5.411], [6.513, 0.741, 8.33], [1.21, 9.049, 7.993], [5.143, 7.518, 6.021], [9.977, 2.309, 6.329], [6.766, 8.422, 9.97], [0.79, 9.257, 12.227], [10.101, 2.878, 12.903], [9.336, 6.486, 6.044], [7.905, 10.429, 8.348], [2.59, 1.225, 10.747], [2.366, 6.455, 7.238], [0.948, 1.643, 5.994], [6.324, 10.277, 11.929], [6.548, 1.499, 9.785], [7.331, 5.355, 7.109], [0.655, 5.24, 13.312], [8.602, 1.874, 5.52], [3.79, 3.535, 9.925], [1.222, 7.476, 7.783], [6.362, 3.542, 5.46], [3.753, 7.246, 6.884], [2.174, 0.802, 6.674], [4.848, 5.147, 14.362], [5.979, 4.816, 6.39], [10.334, 9.829, 8.268], [5.356, 10.391, 7.559], [4.13, 4.898, 8.986], [1.809, 9.721, 6.646], [1.904, 3.256, 11.968], [3.268, 2.713, 11.209], [3.577, 0.885, 5.853], [9.178, 1.147, 10.228], [3.689, 4.248, 15.11], [9.728, 8.718, 12.294], [8.545, 7.534, 8.239], [7.622, 5.6, 22.94], [9.429, 1.606, 21.239], [2.37, 6.719, 23.237], [2.418, 6.952, 21.081], [1.84, 4.005, 20.448], [9.372, 1.468, 23.238], [7.053, 9.838, 19.766], [7.62, 8.126, 22.748], [9.516, 3.943, 20.534], [4.12, 4.136, 24.337], [4.112, 2.879, 22.754], [5.871, 8.092, 24.7], [2.37, 1.47, 23.238], [4.045, 7.078, 18.96], [5.872, 6.718, 23.232], [4.12, 9.385, 24.335], [2.373, 5.285, 24.767], [0.631, 1.914, 19.311], [9.388, 5.121, 18.252], [0.617, 8.126, 22.751], [7.703, 8.272, 20.597], [2.115, 0.624, 19.337], [4.035, 2.815, 20.604], [5.874, 5.284, 24.761], [0.619, 2.876, 22.756], [2.174, 0.04, 17.397], [8.273, 10.376, 18.174], [5.872, 1.468, 23.237], [9.371, 2.841, 24.709], [2.368, 8.092, 24.706], [5.871, 0.032, 24.764], [2.372, 0.034, 24.765], [4.12, 0.353, 22.945], [7.62, 2.876, 22.753], [1.346, 2.6, 16.6], [7.801, 2.621, 20.6], [3.192, 3.204, 16.73], [0.501, 8.045, 20.53], [4.503, 0.03, 17.378], [5.979, 4.884, 17.507], [0.479, 6.622, 15.939], [0.62, 9.381, 24.336], [7.621, 9.38, 24.334], [9.372, 0.031, 24.765], [2.53, 1.562, 21.146], [1.082, 0.66, 14.614], [5.787, 7.333, 20.967], [9.497, 6.845, 17.227], [9.34, 6.758, 21.076], [7.622, 0.351, 22.947], [2.422, 5.586, 19.457], [5.814, 5.774, 19.225], [9.37, 8.089, 24.703], [3.938, 8.367, 20.512], [4.199, 1.492, 15.947], [7.622, 4.134, 24.334], [7.136, 4.558, 20.186], [9.37, 5.283, 24.763], [6.957, 1.063, 14.021], [0.622, 4.133, 24.34], [1.965, 9.4, 20.414], [5.87, 2.844, 24.705], [4.311, 8.812, 16.474], [0.622, 0.35, 22.946], [0.623, 5.598, 22.947], [2.37, 2.843, 24.71], [9.373, 6.717, 23.234], [4.112, 8.128, 22.751], [4.148, 10.004, 19.342], [4.12, 5.602, 22.946], [8.075, 1.895, 18.762], [7.915, 6.328, 16.109], [9.514, 9.128, 19.788], [4.314, 4.703, 20.061], [4.181, 6.609, 11.58], [6.844, 8.986, 14.143], [6.549, 8.161, 16.001], [0.961, 0.821, 16.31], [2.996, 7.044, 16.185], [7.155, 4.734, 16.198], [7.995, 2.969, 13.829], [9.849, 0.73, 17.065], [3.631, 2.105, 18.655], [6.49, 10.295, 17.147], [4.621, 0.818, 13.764], [5.069, 8.067, 11.845], [4.9, 6.533, 15.269], [2.757, 5.058, 17.547], [0.886, 1.028, 12.652], [4.493, 5.442, 12.843], [8.747, 5.406, 19.903], [0.415, 2.878, 20.85], [7.579, 2.794, 11.797], [1.967, 7.757, 14.206], [0.845, 6.915, 18.912], [7.647, 6.856, 19.129], [8.604, 8.639, 17.136], [8.923, 10.087, 12.8], [8.387, 3.5, 16.012], [5.829, 1.989, 21.024], [9.757, 2.936, 17.671], [0.473, 6.716, 14.169]]}, "structure_after_r2SCAN": {"cell_angstrom": [10.5, 10.5, 30.0], "elements": "O O O O Si O O Si Si Si O O Si O O O O Si Si O O O O O Si Si O Si O O O O O Si Si Si O Si Si Si Si O O O O O O Si O O O O O O O O O O Si Si Si O O Si O O Si O O O Si O O O Hf O O Hf O O O Hf O O Hf O Hf Hf O O O O Hf Hf Hf O O O Hf Hf O O O O O O O Hf Hf Hf Hf O O Hf Hf O O O O Hf O O Hf Hf O Hf O Hf O O O Hf O O O O O O Hf O O O O O O O Al O Ho Al Ho Al Ho O O O Ho O O O Ho O Al Al O O O O O O O O Ho Al", "tags": "010010111110011101101110100110101000000001110010011010100001000001101110212112121222212221121112211222222211111112221111121121121212121222221211111111111111111111111111111111", "positions_angstrom": [[6.782, 2.084, 7.473], [9.218, 8.42, 10.7], [2.41, 1.189, 8.27], [6.141, 0.869, 5.233], [0.468, 4.084, 12.185], [6.708, 7.78, 6.501], [4.509, 10.08, 9.991], [2.279, 8.575, 12.636], [9.423, 4.852, 9.526], [5.614, 9.163, 10.865], [4.276, 2.364, 12.346], [4.824, 8.987, 5.354], [7.979, 6.825, 6.919], [6.24, 4.369, 14.407], [4.699, 6.034, 9.925], [-0.007, 4.578, 10.722], [10.348, 5.186, 8.155], [3.03, 0.2, 9.524], [8.15, 7.588, 9.793], [9.706, 1.882, 7.875], [2.595, 7.418, 11.585], [9.67, 7.572, 13.246], [8.416, 6.017, 10.136], [5.014, 4.557, 7.67], [7.376, 10.182, 13.14], [10.426, 5.354, 6.539], [1.465, 5.712, 6.087], [7.878, 2.334, 10.287], [2.147, 9.372, 9.299], [2.702, 5.34, 8.365], [8.436, 3.569, 9.369], [10.083, 3.88, 5.983], [3.163, 9.894, 12.891], [9.359, 0.531, 8.71], [7.016, 2.098, 5.86], [4.957, 0.007, 5.961], [5.346, 5.989, 5.411], [6.513, 0.741, 8.33], [1.21, 9.049, 7.993], [5.143, 7.518, 6.021], [9.977, 2.309, 6.329], [6.744, 8.406, 9.938], [0.805, 9.271, 12.082], [10.033, 2.896, 12.819], [9.336, 6.486, 6.044], [7.905, 10.429, 8.348], [2.588, 1.221, 10.731], [2.366, 6.455, 7.238], [0.948, 1.643, 5.994], [6.32, 10.274, 11.874], [6.533, 1.497, 9.774], [7.331, 5.355, 7.109], [0.681, 5.227, 13.255], [8.602, 1.874, 5.52], [3.773, 3.552, 9.916], [1.222, 7.476, 7.783], [6.362, 3.542, 5.46], [3.753, 7.246, 6.884], [2.174, 0.802, 6.674], [4.778, 5.106, 14.161], [5.979, 4.816, 6.39], [10.334, 9.829, 8.268], [5.356, 10.391, 7.559], [4.13, 4.898, 8.986], [1.809, 9.721, 6.646], [1.85, 3.212, 11.918], [3.248, 2.722, 11.189], [3.577, 0.885, 5.853], [9.177, 1.178, 10.225], [3.604, 4.239, 14.907], [9.75, 8.737, 12.183], [8.545, 7.534, 8.239], [7.439, 5.616, 22.628], [9.246, 1.609, 20.926], [2.187, 6.736, 22.925], [2.241, 6.953, 20.78], [1.654, 3.998, 20.152], [9.189, 1.484, 22.926], [6.902, 9.868, 19.486], [7.437, 8.143, 22.436], [9.328, 3.95, 20.26], [3.937, 4.152, 24.025], [3.929, 2.895, 22.442], [5.688, 8.108, 24.388], [2.187, 1.487, 22.926], [3.854, 7.085, 18.63], [5.689, 6.734, 22.92], [3.937, 9.401, 24.023], [2.19, 5.302, 24.455], [0.467, 1.906, 19.034], [9.253, 5.12, 17.991], [0.434, 8.142, 22.439], [7.528, 8.283, 20.284], [1.954, 0.626, 19.04], [3.865, 2.822, 20.302], [5.691, 5.3, 24.448], [0.436, 2.893, 22.444], [2.019, 0.036, 17.112], [8.123, 10.389, 17.871], [5.688, 1.485, 22.925], [9.188, 2.857, 24.396], [2.185, 8.109, 24.394], [5.688, 0.049, 24.451], [2.189, 0.051, 24.452], [3.937, 0.37, 22.633], [7.437, 2.892, 22.441], [1.174, 2.586, 16.308], [7.618, 2.626, 20.283], [3.028, 3.158, 16.455], [0.326, 8.057, 20.238], [4.362, 0.001, 17.091], [5.855, 4.91, 17.25], [0.434, 6.66, 15.783], [0.437, 9.398, 24.024], [7.438, 9.397, 24.022], [9.188, 0.047, 24.453], [2.374, 1.557, 20.844], [0.944, 0.611, 14.348], [5.604, 7.341, 20.655], [9.401, 6.861, 16.997], [9.162, 6.762, 20.768], [7.438, 0.368, 22.634], [2.241, 5.572, 19.169], [5.638, 5.792, 18.952], [9.187, 8.106, 24.391], [3.748, 8.365, 20.196], [4.071, 1.467, 15.682], [7.439, 4.151, 24.021], [6.959, 4.57, 19.899], [9.187, 5.3, 24.45], [6.984, 1.04, 13.932], [0.438, 4.149, 24.028], [1.799, 9.396, 20.104], [5.687, 2.86, 24.393], [4.214, 8.78, 16.213], [0.438, 0.366, 22.633], [0.44, 5.615, 22.635], [2.186, 2.859, 24.398], [9.19, 6.734, 22.922], [3.929, 8.145, 22.439], [3.989, 9.994, 19.05], [3.937, 5.618, 22.634], [7.923, 1.919, 18.454], [7.834, 6.329, 15.86], [9.353, 9.14, 19.494], [4.136, 4.715, 19.781], [4.168, 6.631, 11.473], [6.953, 8.926, 14.001], [6.455, 8.125, 15.802], [0.803, 0.808, 16.029], [2.962, 6.994, 15.985], [7.057, 4.753, 15.975], [7.947, 2.96, 13.714], [9.696, 0.737, 16.782], [3.474, 2.108, 18.368], [6.345, 10.272, 16.867], [4.646, 0.783, 13.588], [5.087, 8.047, 11.836], [4.847, 6.506, 15.047], [2.603, 5.011, 17.293], [0.739, 1.053, 12.417], [4.404, 5.38, 12.648], [8.568, 5.406, 19.613], [0.223, 2.88, 20.552], [7.506, 2.869, 11.706], [1.96, 7.758, 14.054], [0.669, 6.919, 18.634], [7.473, 6.868, 18.82], [8.477, 8.64, 16.892], [8.959, 10.12, 12.676], [8.291, 3.527, 15.832], [5.649, 1.992, 20.722], [9.634, 2.935, 17.42], [0.468, 6.735, 14.028]]}, "notes_on_the_results": {"known_limit": "Where our DFT code holds a lanthanide's 4f shell in the core, it uses pslibrary's PAW files with an added f projector. That projector was set by agreement with VASP, so a repeat in VASP isn't wholly independent. "}, "run_times": ["melt and quench of 2 cells with the learned potential PET-MAD, 64 runs (174 atoms): 2,247 to 5,195 s each on 4 vCPUs (AMD EPYC, Intel Xeon).", "r²SCAN relaxation in our DFT code, 128 runs (174 atoms): 154 to 872 s each on 16 vCPUs (AMD EPYC, Intel Xeon).", "HSE06 single point in our DFT code, 4 runs (174 atoms): 819 to 1,365 s each on 16 vCPUs (AMD EPYC, Intel Xeon)."]}